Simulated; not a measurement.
{"formula": "ZrNiIr", "space_group": "P6_3/mmc", "property": "Mössbauer parameters", "of": {"nucleus": "193Ir"}, "method": {"name": "r²SCAN", "program": "dft", "known_error": "These runs use's own PAW data, which differ from the ground state's."}, "notes": ["Spin–orbit coupling is left out, which can move the gradients at and beside Ir. In our tests it moved some heavy elements' by next to nothing, and Bi's in Bi₂Se₃ by over half."], "structure": {"cell": {"a": 4.354, "c": 5.468}, "sites": [["Zr", "2c", "1/3", "2/3", 0.25], ["Ni", "2d", "1/3", "2/3", 0.75], ["Ir", "2a", 0, 0, 0]], "relaxed_in": "r²SCAN", "starting_structure": "a calculated one from the Open Quantum Materials Database"}, "values": {"sites": {"Ir": {"isomer_shift_mm_per_s": 1.11, "quadrupole_splitting_mm_per_s": -3.57, "Vzz_1e21_V_per_m2": -23.1, "asymmetry": 0, "Vzz_axis": "along c (towards a neighbouring Ir)"}}}, "ground_state": {"method": "r²SCAN", "program": "dft", "energy_above_hull_meV_per_atom": 0, "magnetic_order": "none"}, "notes_on_the_results": {"notes": ["The parameters are for atoms at rest. Velocities are for the γ ray of 73 keV. The splitting has the sign of eQVzz, for the ground level's tabulated quadrupole moment Q of +751 mb (Stone, IAEA, INDC(NDS)-0833, 2021).", "By Löwdin's projections in the DFT code, Ir's d orbitals hold 8.02 electrons, and dxy + dx²−y² − (dxz + dyz)/2 − dz² is +0.02, with z along the axis of Vzz. These counts move charge from anions to cations, so they compare only between sites with like neighbours, and to about 0.03 electron. A positive imbalance makes Vzz more positive, but uneven p orbitals, which aren't counted, often outweigh it.", "The isomer shift is against Ir metal, from the density at the nucleus by a straight line that is fitted to the measured shifts of 7 sites. So few sites make the known error itself unsure, and five of them are complex ions, which we calculated in salts of our own choice."]}, "run_times": {"this_property": ["r²SCAN single point with electric field gradients (6 atoms, 5,415 k-points): 60 s on 4 vCPUs (Intel Xeon).", "r²SCAN single point with electric field gradients on a coarser k-mesh as a check (6 atoms, 2,700 k-points): 41 s on 4 vCPUs (Intel Xeon).", "r²SCAN single point (6 atoms, 1,296 k-points): 16 s on 4 vCPUs (AMD EPYC).", "Together these used 7.8 vCPU-minutes."]}}